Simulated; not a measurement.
{"formula": "BaWO2F4", "space_group": "P2/c", "property": "electric field gradients and quadrupole couplings", "method": {"name": "r²SCAN", "program": "dft", "known_error": "In our tests on 74 crystals, 83 quadrupole couplings of various elements lay typically 10% from the measured ones, and within 25% four times in five, though small ones can be far off."}, "notes": ["The gradients are for atoms at rest. Vzz is the tensor's principal value of largest size. A coupling is the size of eQVzz/h, for the isotope's tabulated quadrupole moment Q (Stone, IAEA, INDC(NDS)-0833, 2021). A site's number counts its element's sites in the structure's order.", "Spin–orbit coupling is left out, which can move the gradients at and beside W. In our tests it moved some heavy elements' by next to nothing, and Bi's in Bi₂Se₃ by over half.", "We haven't compared a gradient at W1 and W2 with measurement, so the known error doesn't cover it.", "The remaining notes are on the crystal's structure and ground state.", "In a wide-gap oxide of Ti, V, Nb, Ta, Mo or W, the gap in r²SCAN is typically 0 to 15% below the measured edge of absorption, by our tests."], "caution": "Some of these results are doubtful; see the notes after them.", "values": {"sites": {"Ba1": {"Vzz_1e21_V_per_m2": -7.29, "asymmetry": 0.74, "isotope": "137Ba", "quadrupole_coupling_size_MHz": 41.6, "highest_NQR_line_MHz": 22.6}, "Ba2": {"Vzz_1e21_V_per_m2": -6.79, "asymmetry": 0.99, "isotope": "137Ba", "quadrupole_coupling_size_MHz": 38.8, "highest_NQR_line_MHz": 22.3}, "W1": {"Vzz_1e21_V_per_m2": -26.4, "asymmetry": 0.86}, "W2": {"Vzz_1e21_V_per_m2": -26.4, "asymmetry": 0.89}, "O1": {"Vzz_1e21_V_per_m2": 5.08, "asymmetry": 0.16, "Vzz_axis": "at 89° to its shortest bond (to W)", "isotope": "17O", "quadrupole_coupling_size_MHz": 3.14, "highest_NQR_line_MHz": 0.938}, "O2": {"Vzz_1e21_V_per_m2": 4.63, "asymmetry": 0.24, "Vzz_axis": "at 87° to its shortest bond (to W)", "isotope": "17O", "quadrupole_coupling_size_MHz": 2.86, "highest_NQR_line_MHz": 0.849}, "O3": {"Vzz_1e21_V_per_m2": 4.79, "asymmetry": 0.18, "Vzz_axis": "at 87° to its shortest bond (to W)", "isotope": "17O", "quadrupole_coupling_size_MHz": 2.96, "highest_NQR_line_MHz": 0.883}, "O4": {"Vzz_1e21_V_per_m2": 5.07, "asymmetry": 0.22, "Vzz_axis": "at 87° to its shortest bond (to W)", "isotope": "17O", "quadrupole_coupling_size_MHz": 3.14, "highest_NQR_line_MHz": 0.933}, "F1": {"Vzz_1e21_V_per_m2": 6.89, "asymmetry": 0.58}, "F2": {"Vzz_1e21_V_per_m2": 9.9, "asymmetry": 0.04}, "F3": {"Vzz_1e21_V_per_m2": 6.31, "asymmetry": 0.59}, "F4": {"Vzz_1e21_V_per_m2": 9.44, "asymmetry": 0.42}, "F5": {"Vzz_1e21_V_per_m2": 9.58, "asymmetry": 0.35}, "F6": {"Vzz_1e21_V_per_m2": 6.07, "asymmetry": 0.5}, "F7": {"Vzz_1e21_V_per_m2": 9.86, "asymmetry": 0.03}, "F8": {"Vzz_1e21_V_per_m2": 6.47, "asymmetry": 0.56}}}, "structure": {"cell": {"a": 14.068, "b": 5.036, "c": 19.414, "beta": 133.37}, "sites": [["Ba", "4g", 0.22, 0.0456, 0.112], ["Ba", "4g", 0.2782, 0.0385, 0.892], ["W", "4g", 0.039, 0.4651, 0.8898], ["W", "4g", 0.4641, 0.4444, 0.8516], ["O", "4g", 0.0756, 0.2947, 0.1474], ["O", "4g", 0.1286, 0.4026, 0.3665], ["O", "4g", 0.3846, 0.417, 0.2418], ["O", "4g", 0.4192, 0.3235, 0.0681], ["F", "4g", 0.0193, 0.2351, 0.5569], ["F", "4g", 0.0712, 0.2398, 0.718], ["F", "4g", 0.1567, 0.127, 0.9469], ["F", "4g", 0.1682, 0.4388, 0.5229], ["F", "4g", 0.3353, 0.4413, 0.3548], ["F", "4g", 0.332, 0.1273, 0.7827], ["F", "4g", 0.4265, 0.2049, 0.6433], ["F", "4g", 0.4871, 0.2099, 0.5413]], "relaxed_in": "r²SCAN", "starting_structure": "a calculated one from the Open Quantum Materials Database"}, "ground_state": {"method": "r²SCAN", "program": "dft", "energy_above_hull_meV_per_atom": 0, "magnetic_order": "none"}, "notes_on_the_results": {"notes": ["By Löwdin's projections, O1's p orbital along the axis of Vzz holds 1.50 electrons, and the two across it 1.61 each on average; O3's p orbital along the axis of Vzz holds 1.51 electrons, and the two across it 1.62 each on average; O4's p orbital along the axis of Vzz holds 1.50 electrons, and the two across it 1.61 each on average. These counts move charge from anions to cations, so they compare only between sites with like neighbours, and to about 0.03 electron. In our tests an imbalance of under 0.2 electron followed the gradient poorly.", "Where the asymmetry is near 1, Vzz's sign and axis say little."]}, "run_times": {"this_property": ["r²SCAN single point with electric field gradients (64 atoms, 48 k-points): 55 s on 16 vCPUs (Intel Xeon).", "r²SCAN single point (64 atoms, 48 k-points): 2.1 min on 16 vCPUs (Intel Xeon).", "Together these used 48 vCPU-minutes."]}}